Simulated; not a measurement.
{"formula": "Ca3EuBr8", "space_group": "R-3m", "property": "band gap", "method": {"name": "HSE06, without phonons or spin–orbit coupling", "program": "our DFT code", "known_error": "In our tests on three rock-salt chalcogenides of divalent europium, HSE06's gap was 1 to 1.5 eV narrower than the measured one, and we have no test on its other compounds."}, "notes": ["The least direct gap is taken within one spin.", "With divalent europium this gap depends on the code: VASP's is usually about 0.3 eV narrower than our DFT code's.", "HSE06 with spin–orbit coupling isn't set up here for magnets.", "Coordinates of k are in the reciprocal axes of the conventional cell.", "The remaining notes are on the crystal's structure and ground state.", "r²SCAN can make the volume of a compound of divalent Eu 5% too small.", "r²SCAN puts europium's filled 4f states too high, so the real gap may be much wider than r²SCAN's.", "r²SCAN+rVV10 can choose the wrong magnetic order, or give one to a crystal that really has none."], "caution": "The crystal's structure or ground state is in some doubt; see the notes after the results.", "values": {"band_gap_eV": 3.04, "gap_type": "indirect", "valence_top_at": "zone-boundary point k = (0, 0, 1.5)", "conduction_bottom_at": "zone-boundary point k = (0, 0.5, 1)", "least_direct_gap_eV": 3.12, "least_direct_gap_at": "zone-boundary point k = (0, 0.5, 1)", "band_gap_with_spin_orbit_eV": null}, "structure": {"cell": {"a": 4.275, "c": 74.897}, "sites": [["Ca", "3a", 0, 0, 0], ["Ca", "6c", 0, 0, 0.0826], ["Eu", "3b", 0, 0, 0.5], ["Br", "6c", 0, 0, 0.1891], ["Br", "6c", 0, 0, 0.2712], ["Br", "6c", 0, 0, 0.3538], ["Br", "6c", 0, 0, 0.4364]], "relaxed_in": "r²SCAN+rVV10", "starting_structure": "a calculated one, made by putting other elements into a structure from the Materials Project or the Crystallography Open Database and relaxing it with the learned potential PET-OMat"}, "ground_state": {"method": "r²SCAN+rVV10", "program": "our DFT code", "energy_above_hull_meV_per_atom": 21, "band_gap_eV": 0.98, "magnetic_order": "ferromagnetic", "kind_of_order_is_decided_in_this_method": false}, "notes_on_the_results": {"notes": ["Both edges belong to the majority spin.", "The remaining notes are on the crystal's structure and ground state.", "The magnetic order is undecided, since the lowest states are too close to rank with confidence."]}, "run_times": {"this_property": ["Our DFT code, HSE06 single point with band energies (12 atoms, 25 k-points, bands at 4 k-points, spin-polarised): 55 s on 16 vCPUs (Intel Xeon)."]}}